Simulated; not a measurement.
{"formula": "TlNiInF6", "space_group": "P312", "property": "refractive index and optical absorption", "method": {"name": "r²SCAN+U by independent particles, moved to HSE06's gap, without excitons, local fields, phonons or spin–orbit coupling", "program": "dft", "known_error": "We have no test on magnets, and in our tests on 54 other crystals with direct gaps over 1.2 eV, it missed the refractive index measured below the gap by 3% on average."}, "notes": ["In a magnet one shift for all transitions is crude, and those within an ion's own shell, which colour many such crystals, are missing. If p, d or f levels of Tl form a band edge, spin–orbit coupling mixes them, which can shrink the spread between polarisations.", "Spin–orbit coupling, which is left out, narrows the band gap by an estimated 0.06 eV, and may move the onsets by as much.", "The onsets share the error of HSE06's gap. In our tests on 44 magnetic insulators of 3d metals, HSE06 missed the measured gap, mostly an edge of absorption, by 0.7 eV on average, and was usually too wide.", "The remaining notes are on the crystal's structure and ground state.", "In our tests on five chlorides and bromides, the gap in r²SCAN with a U was up to 1.5 eV too narrow. We have tested no fluoride, whose gap may be several eV too narrow.", "r²SCAN+U can choose the wrong magnetic order, or give one to a crystal that really has none."], "caution": "The crystal's structure or ground state is in some doubt; see the notes after the results.", "values": {"refractive_index_at_long_wavelengths": 1.57, "electronic_permittivity": 2.45, "refractive_index_at_589_nm": 1.59, "refractive_index_at_589_nm_by_polarisation": {"across c": 1.59, "along c": 1.58}, "birefringence_at_long_wavelengths": 0.005, "birefringence_at_589_nm": 0.004, "abbe_number": 40, "onset_of_direct_absorption_at_1_per_μm_eV": 5.47, "onset_above_band_gap_eV": 0.38, "onset_of_direct_absorption_at_10_per_μm_eV": 5.68, "direct_absorption_at_589_nm_per_μm": 0, "efficiency_of_an_ideal_solar_cell_0.5_μm_thick_by_direct_absorption_percent": 0.0}, "structure": {"cell": {"a": 5.483, "c": 5.988}, "sites": [["Tl", "1a", 0, 0, 0], ["Ni", "1d", "1/3", "2/3", 0.5], ["In", "1f", "2/3", "1/3", 0.5], ["F", "6l", 0.0097, 0.3803, 0.6863]], "relaxed_in": "r²SCAN+U (U = 2.4 eV on Ni)", "starting_structure": "a calculated one from the Alexandria database"}, "ground_state": {"method": "r²SCAN+U", "program": "dft", "energy_above_hull_meV_per_atom": 33, "magnetic_order": "ferromagnetic", "kind_of_order_is_decided_in_this_method": false}, "notes_on_the_results": {"notes": ["Every transition is moved up by 0.81 eV, which makes the least direct gap 5.46 eV, as in HSE06. The band gap in HSE06 is 5.09 eV, and without phonons nothing is absorbed between the two.", "The transition across r²SCAN+U's least direct gap, at A, is allowed: its Kane energy 2|p|²/m is 5.35 eV, as a mean over polarisations (0.00 across c and 16 along c). That is summed over the 2 transitions within about 0.03 eV of the lowest.", "Some polarisation reaches 1 per μm at 5.46 eV, and at 5.61 eV all of them do, a spread of 0.14 eV. By axis, it is first reached at 5.61 eV across c and 5.46 eV along c.", "Up to 12 eV, the mean ε₂, smoothed by 0.1 eV, has peaks of 1.7 at 6.4 eV, 3.6 at 8.8 eV and 1.1 at 10.3 eV.", "The remaining notes are on the crystal's structure and ground state.", "The magnetic order is undecided, since the lowest states are too close to rank with confidence.", "The gap depends on the order: in r²SCAN+U and on the same k-points, another state, with opposed spins and no net moment, has a gap that is 0.13 eV wider."]}, "run_times": {"this_property": ["HSE06 single point with band energies (9 atoms, 4×4×4 k-mesh, bands at 3 k-points, spin-polarised): 72 s on 16 vCPUs (Intel Xeon).", "r²SCAN+U single point with independent-particle optics (9 atoms, 384 k-points, 81 bands, k·p interpolation between the k-points, spin-polarised): 2.6 min on 4 vCPUs (Intel Xeon).", "r²SCAN+U single point with independent-particle optics (9 atoms, 384 k-points, 1 k-point for the optics, 25 empty bands, spin-polarised): 2.1 min on 4 vCPUs (Intel Xeon).", "Together these used 38 vCPU-minutes."]}}